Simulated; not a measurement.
{"formula": "LaSc3Cu8", "space_group": "P3m1", "property": "orbital make-up of the electronic states", "method": {"name": "r²SCAN, with Löwdin's projections of the states", "program": "our DFT code", "known_error": "In our tests on 61 crystals, our DFT code and VASP agreed within 0.05 eV on a centre and 1 point on a share nine times in ten, but another choice of orbitals often changes a share by 10 to 60% of itself, and typically moves a centre by 0.1 eV, or by 0.3 for an early metal's d and 0.7 for a metal's p."}, "notes": ["Our DFT code projects the states on free atoms' orbitals, made orthogonal by Löwdin's method, and our own script averages over energy, so counts and shares are approximate.", "A shell's centre is the mean energy of the middle 80% of its filled states, over all its element's atoms, and its marks are the means around their 10% and 90% points. Its count includes its share of the bonds, so a formally empty shell has one too.", "Energies are from the Fermi level, and states are counted down to −12 eV, or −17 for La 5d and Sc 3d. A shell may have gaps between its marks, so its centre is a mean and needn't be a level. Weight in a distant band can pull a mark far out, and the centre too.", "Densities of states are of both spins, and are converged to about 5%, except beside narrow peaks and in dips. Those at the Fermi level are averaged over about 0.1 eV, so beside a steep edge they take in its tail.", "The rest of the states lies in shells that aren't named, such as most elements' outer s, or in no orbital, as between the atoms. Most metals' empty p shells aren't projected on, so their neighbours' counts and shares take in part of that weight.", "The d shells of La and Sc are wide enough to take in part of the neighbours' states, so their weight in the filled states and at the Fermi level can be too high.", "The f shell of La is empty in the free atom, so its count is mixed in from other states, and its weight in the filled states and at the Fermi level depends much on the projection."], "structure": {"cell": {"a": 5.098, "c": 8.339}, "sites": [["La", "1a", 0, 0, 0], ["Sc", "1a", 0, 0, 0.4022], ["Sc", "1b", "1/3", "2/3", 0.4888], ["Sc", "1b", "1/3", "2/3", 0.8623], ["Cu", "1c", "2/3", "1/3", 0.4321], ["Cu", "1c", "2/3", "1/3", 0.9362], ["Cu", "3d", 0.4986, 0.5014, 0.1967], ["Cu", "3d", 0.8309, 0.1691, 0.6794]], "relaxed_in": "r²SCAN", "starting_structure": "a calculated one from the Alexandria database"}, "values": {"filled_shells": {"La 5d": {"electrons_per_atom": 3.0, "centre_eV": -2.42, "lower_mark_eV": -5.0, "upper_mark_eV": -0.3}, "La 4f": {"electrons_per_atom": 0.2, "centre_eV": -1.82, "lower_mark_eV": -4.0, "upper_mark_eV": -0.1}, "Sc 3d": {"electrons_per_atom": 1.9, "centre_eV": -1.92, "lower_mark_eV": -4.7, "upper_mark_eV": -0.2}, "Cu 3d": {"electrons_per_atom": 9.7, "centre_eV": -3.21, "lower_mark_eV": -4.2, "upper_mark_eV": -2.2}}, "states_at_the_fermi_level_per_eV_per_atom": 0.66, "mean_states_per_eV_per_atom_in_ranges_from_the_fermi_level": {"−1.5 to 0 eV": 0.54, "−0.3 to 0 eV": 0.69, "0 to 0.3 eV": 0.7, "0 to 1.5 eV": 0.89}, "shares_at_the_fermi_level_percent": {"Sc 3d": 39, "La 5d": 14, "Cu 3d": 12, "La 4f": 2, "the rest": 31}, "states_at_the_fermi_level_per_eV_per_atom_of_its_element": {"La 5d": 1.14, "La 4f": 0.19, "Sc 3d": 1.03, "Cu 3d": 0.12}}, "ground_state": {"method": "r²SCAN", "program": "our DFT code", "energy_above_hull_meV_per_atom": 54, "magnetic_order": "none"}, "notes_on_the_results": {"notes": ["Within 1.5 eV of the Fermi level the density of states, per eV and atom and averaged over about 0.1 eV, is highest (1.22) at +0.90 eV. It stays above half of that from −0.38 to +1.48 eV. Within 1.5 eV of the Fermi level it is lowest (0.34) at −0.95 eV."]}, "run_times": {"this_property": ["Our DFT code, r²SCAN single point with density of states (12 atoms, 320 k-points, 1,800-point k-mesh for the density of states): 33 s on 16 vCPUs (AMD EPYC)."]}}